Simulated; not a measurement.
{"title": "Later ligand exchange, on amorphous SiO₂ with 4.1 OH per nm²: first HfBr₄ binds at O–H and loses Br as HBr; and in this step the grafted group loses Br as HBr to another O–H", "sort": "later ligand exchange", "process": "Steps of this sort occur in a precursor's half-cycle of atomic layer deposition. These molecules and this surface are one of many combinations that were calculated for comparison, and need not be a working process.", "equation": "O–H* + O–HfBr₃* → (O)₂HfBr₂* + HBr", "notation": "A star marks what is bound to the surface. The atoms before a grafted atom count the surface's hydrogens that its ligands have taken, and it may be bonded to more.", "surface": "amorphous SiO₂ with 4.1 OH per nm², carrying the product of O–H* + HfBr₄ → O–HfBr₃* + HBr. Its Hf atom is bonded to one O and one OH of the face's own", "molecules": ["HfBr₄, hafnium tetrabromide", "HBr, hydrogen bromide"], "series": [{"series": "on several surfaces: first HfBr₄ binds at X–H and loses Br as HBr; and in this step the grafted group loses Br as HBr to another X–H", "what_changes": "the surface", "here": "amorphous SiO₂ with 4.1 OH per nm²"}, {"series": "on amorphous SiO₂ with 4.1 OH per nm²: first MBr₄ binds at O–H and loses Br as HBr; and in this step the grafted group loses Br as HBr to another O–H", "what_changes": "the central atom M", "here": "Hf"}, {"series": "on amorphous SiO₂ with 4.1 OH per nm²: first HfL₄ binds at O–H and loses L as HL; and in this step the grafted group loses L as HL to another O–H", "what_changes": "the ligand L", "here": "Br"}], "method": {"slab": "The slab was cut from a glass that the learned potential PET-MAD-S 1.6 quenched from the melt, and that r²SCAN+rVV10 relaxed to zero stress. Its lower part is held, and the cut bonds there are capped with H or OH. That potential chose which silanols to condense, and annealed the top, and r²SCAN+rVV10 then chose among several forms. This is one patch of 1.5 nm² of one glass, whose sites differ from each other and from other patches'. It has strained small rings, and hollows about 5 Å deep. The first exchange was kept to silanols with another Si's within 3.2 Å, so that a second is in reach. For this record DFT relaxed all but the 34 held atoms of the slab's 104 (HfSi₂₉H₁₁O₆₀Br₃), in a periodic cell of 12.05 by 12.04 Å at 91° (1.45 nm²) that is 25 Å high.", "dft": "Plane-wave PAW DFT in our DFT code, with a cutoff of 540 eV (around which the plane waves fade out), the Γ point alone, Gaussian smearing of 0.01 eV and a dipole correction. Each gas is one molecule in a box, at the same cutoff. Structures were converged on r²SCAN+rVV10's own forces, to 0.03 eV/Å unless a doubt says otherwise, by our optimiser, in which a learned potential only chooses the next point. Each energy is then a single point with a search for lower electronic states, magnetic ones included. The values in HSE06-D3(BJ), rev-vdW-DF2, RPBE and ωB97M-V are such single points on r²SCAN+rVV10's structures, and not those methods' own minima or saddles. RPBE has no dispersion term, so can put a state that dispersion binds, as it does a large adsorbed molecule, far too high.", "search": "Paths were searched with the potential PET-MAD (PET-MAD-S 1.6, learned from r²SCAN without spin), with D3(BJ) added. From 15 choices of reacting atoms it relaxed 206 poses with the bonds half made, tried to climb from 32 of them to saddles, and drove the bonds from 20 other starts, and found 35 paths, repeats included. The choices were of these sorts: at an OH bonded to one Hf and one Si, with that group's own hydrogen; at an OH bonded to one Si, with that group's own hydrogen; at an OH bonded to one Hf and one Si, with the proton of a neighbour, an OH bonded to one Si. A second learned potential made 180 further searches for saddles. The path that is given began as the second potential's proposal. 9 of the lowest paths were then tried in DFT. The record gives one that runs downhill from the gas if there is one, and otherwise the lowest, preferring those without side reactions. Each saddle has a negative curvature in DFT, and was followed down on both sides. A lower path, or another reaction altogether, may exist.", "zero_point_terms": "They are harmonic, from the vibrations of 10 atoms at and around the reacting bonds, with all the others held. Each is for r²SCAN+rVV10's own states, and needn't suit a method whose value is between others."}, "known_errors": ["This sort of step missed our check against measurements. Against 4 measured apparent activation energies, of silanes with silica's OH and of water with Al–CH₃, with zero-point terms added, r²SCAN+rVV10 was off by 0.27 eV on average (31% of their mean size), and too low in 2. On the same structures the error was 0.26 eV (30%) in HSE06-D3(BJ), 0.28 eV (33%) in rev-vdW-DF2, 0.48 eV (56%) in RPBE. Of 5 differences over 0.3 eV between those cases, r²SCAN+rVV10 had the right sign in 3, and was off by 0.45 eV (55%) on average. One reference was measured in supercritical CO₂, and one is our slope through two measured rates. No barrier of a metal precursor, or on a nitride, was checked. As a rough test of energies, one molecule's ligand exchanges in r²SCAN+rVV10 released this share of a whole cycle's measured heat, which includes the film's condensation: 72% for Al₂O₃.", "In 97 random steps of this kind, searched with one potential, a second search with twice the tries found a path more than 0.1 eV lower, or one with no barrier, in 16, where barriers averaged 0.9 eV. Three slower ones hadn't ended, and neither search can find a mechanism that wasn't among its routes.", "On our structures, mostly of non-metals, VASP's single points repeated 133 of r²SCAN+rVV10's barriers to 0.008 eV on average (1% of their mean size), and 159 reaction energies to 0.012 eV (1%). A finer k-mesh moved such values by under 0.01 eV on average (under 1%), and by 0.17 eV at most.", "Energies are electronic ones, extrapolated to no smearing, with no zero-point, thermal or entropy terms and no spin–orbit coupling. They hold for this slab and coverage, and the slab's size wasn't varied for this case."], "reacting_bonds": {"site_and_mechanism": "at an OH bonded to one Hf and one Si, with the proton of a neighbour, an OH bonded to one Si", "bonds_to_form": ["H95–Br103"], "bonds_to_break": ["O94–H95"], "pairs_that_the_search_drew_together": ["H98–O94"], "bonds_free_to_break_or_stay": ["Hf101–Br103", "O96–H98"]}, "outcome": "One saddle was found on the path. The path's largest rise is from the surface before the step to the products apart.", "values": [{"quantity": "barrier", "definition": "The energy of the saddle less that of the surface before the step. The path itself starts 0.11 eV above the latter, and no barrier between those two was calculated.", "eV": {"r²SCAN+rVV10": 0.67, "HSE06-D3(BJ)": 0.67, "rev-vdW-DF2": 0.6, "RPBE": 0.81, "ωB97M-V": 0.74}, "agreement": "The slab's 4 methods with dispersion span 0.14 eV, or 21% of r²SCAN+rVV10's value.", "zero_point_term_to_add_eV": {"r²SCAN+rVV10": -0.17}}, {"quantity": "reverse barrier", "definition": "The energy of the saddle less that of the path's end.", "eV": {"r²SCAN+rVV10": 0.21, "HSE06-D3(BJ)": 0.24, "rev-vdW-DF2": 0.21, "RPBE": 0.28, "ωB97M-V": 0.35}, "agreement": "The slab's 4 methods with dispersion span 0.14 eV, or 67% of r²SCAN+rVV10's value.", "zero_point_term_to_add_eV": {"r²SCAN+rVV10": -0.05}}, {"quantity": "largest rise", "definition": "Each method's own largest rise from one state to a later one, between the reactants and the products, among the states that it calculated. In r²SCAN+rVV10 it's from the surface before the step to the products apart.", "eV": {"r²SCAN+rVV10": 0.9, "HSE06-D3(BJ)": 0.88, "rev-vdW-DF2": 0.74, "RPBE": 0.81, "ωB97M-V": 0.84}, "agreement": "The slab's 4 methods with dispersion span 0.16 eV, or 18% of r²SCAN+rVV10's value.", "zero_point_term_to_add_eV": {"r²SCAN+rVV10": -0.17}}, {"quantity": "reaction energy", "definition": "The energy of the products apart less that of the surface before the step. It's negative where the step releases energy. The surface after was relaxed from this path's end, and may not be in its lowest form.", "eV": {"r²SCAN+rVV10": 0.9, "HSE06-D3(BJ)": 0.88, "rev-vdW-DF2": 0.74, "RPBE": 0.4, "ωB97M-V": 0.84}, "agreement": "The slab's 4 methods with dispersion agree on the sign, and span 0.16 eV, or 18% of r²SCAN+rVV10's value. RPBE, without dispersion, has the same sign as r²SCAN+rVV10.", "zero_point_term_to_add_eV": {"r²SCAN+rVV10": -0.17}}, {"quantity": "reaction energy to the lowest product found", "definition": "The same equation's energy, to the lowest product of a separate search over sites and conformers, which a learned potential proposed and DFT relaxed. No path to that product was calculated. This case's series take this value. Its route or site, before it relaxed: at an OH bonded to one Hf and one Si, with that group's own hydrogen. In it O96 is bonded to Si72 and Hf101; Hf101 is bonded to O96, O97, Br102 and Br104.", "eV": {"r²SCAN+rVV10": 0.82, "HSE06-D3(BJ)": 0.75, "rev-vdW-DF2": 0.6, "RPBE": 0.1, "ωB97M-V": 0.77}, "agreement": "The slab's 4 methods with dispersion agree on the sign, and span 0.22 eV, or 27% of r²SCAN+rVV10's value. RPBE, without dispersion, has the same sign as r²SCAN+rVV10."}, {"quantity": "reaction energy before anything leaves", "definition": "The energy of the path's end less that of the surface before the step.", "eV": {"r²SCAN+rVV10": 0.46, "HSE06-D3(BJ)": 0.42, "rev-vdW-DF2": 0.38, "RPBE": 0.53, "ωB97M-V": 0.39}, "agreement": "The slab's 4 methods with dispersion agree on the sign, and span 0.08 eV, or 17% of r²SCAN+rVV10's value. RPBE, without dispersion, has the same sign as r²SCAN+rVV10.", "zero_point_term_to_add_eV": {"r²SCAN+rVV10": -0.13}}, {"quantity": "desorption energy of what leaves", "definition": "The energy of the products apart less that of the path's end. It includes the surface's relaxation afterwards, and no barrier to it was searched for.", "eV": {"r²SCAN+rVV10": 0.44, "HSE06-D3(BJ)": 0.46, "rev-vdW-DF2": 0.35, "RPBE": -0.13, "ωB97M-V": 0.45}, "agreement": "The slab's 4 methods with dispersion agree on the sign, and span 0.11 eV, or 25% of r²SCAN+rVV10's value. RPBE, without dispersion, has the opposite sign to r²SCAN+rVV10.", "zero_point_term_to_add_eV": {"r²SCAN+rVV10": -0.04}}], "rate_constants": {"about": "log₁₀ of rates in s⁻¹ over one saddle at one site, by harmonic transition-state theory. Each takes its method's energies, and r²SCAN+rVV10's quantum vibrations of the atoms that the zero-point terms cover, with those under 50 cm⁻¹ raised to that. The spread is that of the methods with dispersion. It isn't the whole error, since tunnelling, other paths, anharmonic motion and the other atoms' entropy are left out. None is given where a barrier is too low for the theory, or from a molecule that the method binds by under 3kT. They haven't been checked against measurements, and aren't rates of growth or etching.", "tables": [{"of": "From the surface before the step over the saddle. The products lie above this saddle, so the whole step can be far slower.", "rates": [{"celsius": 100, "log10_per_second": {"r²SCAN+rVV10": 6.1, "HSE06-D3(BJ)": 6.1, "rev-vdW-DF2": 7.1, "RPBE": 4.2, "ωB97M-V": 5.1}, "spread_in_decades": 2.0}, {"celsius": 200, "log10_per_second": {"r²SCAN+rVV10": 7.6, "HSE06-D3(BJ)": 7.6, "rev-vdW-DF2": 8.4, "RPBE": 6.1, "ωB97M-V": 6.8}, "spread_in_decades": 1.6}, {"celsius": 300, "log10_per_second": {"r²SCAN+rVV10": 8.5, "HSE06-D3(BJ)": 8.6, "rev-vdW-DF2": 9.2, "RPBE": 7.4, "ωB97M-V": 7.9}, "spread_in_decades": 1.3}, {"celsius": 400, "log10_per_second": {"r²SCAN+rVV10": 9.2, "HSE06-D3(BJ)": 9.3, "rev-vdW-DF2": 9.8, "RPBE": 8.2, "ωB97M-V": 8.7}, "spread_in_decades": 1.1}]}, {"of": "Backwards from the path's end over the saddle. The molecule can desorb instead, so this doesn't rank gases by how readily they react.", "rates": [{"celsius": 100, "log10_per_second": {"r²SCAN+rVV10": 9.7, "HSE06-D3(BJ)": 9.3, "rev-vdW-DF2": 9.8, "RPBE": null, "ωB97M-V": 7.8}, "spread_in_decades": 2.0}, {"celsius": 200, "log10_per_second": {"r²SCAN+rVV10": 10.2, "HSE06-D3(BJ)": 9.9, "rev-vdW-DF2": 10.2, "RPBE": null, "ωB97M-V": 8.7}, "spread_in_decades": 1.5}, {"celsius": 300, "log10_per_second": {"r²SCAN+rVV10": 10.5, "HSE06-D3(BJ)": 10.2, "rev-vdW-DF2": 10.5, "RPBE": null, "ωB97M-V": 9.2}, "spread_in_decades": 1.3}, {"celsius": 400, "log10_per_second": {"r²SCAN+rVV10": 10.7, "HSE06-D3(BJ)": 10.5, "rev-vdW-DF2": 10.7, "RPBE": null, "ωB97M-V": 9.6}, "spread_in_decades": 1.1}]}]}, "states": {"about": "All of these are r²SCAN+rVV10's, unless a key names another method. An atom's number is its place in the cell, and a bonded neighbour is any atom within about 1.3 times the sum of the covalent radii, which at a saddle can be a mere contact. Energies count from the surface before the step, with any arriving gas far away. An imaginary wavenumber is from DFT's curvature along a direction that the optimiser's model gave, so its size is a lower limit. Stiff vibrations are the harmonic ones above 1300 cm⁻¹, of the atoms around the reacting bonds alone. A slab's gap and edges are those of the whole thin slab at its k-points, surface states and underside included, so they aren't the material's own. Where a molecule has no bound empty level, its LUMO is a state of its box. The dipole is the whole cell's, and is positive where its positive end is on top.", "in_order": [{"state": "the surface before the step", "is": "a minimum", "energy_eV": 0.0, "lengths_Å": {"H95–Br103": 7.14, "O94–H95": 0.97, "H98–O94": 3.22, "Hf101–Br103": 2.51, "O96–H98": 0.98}, "stiff_vibrations_per_cm": [3502, 3550], "bonded_neighbours_Å": {"O94": "H95 0.97, Si72 1.59", "H95": "O94 0.97", "O96": "H98 0.98, Si72 1.68, Hf101 2.21", "H98": "O96 0.98", "Hf101": "O97 1.96, O96 2.21, Br104 2.45, Br103 2.51, Br102 2.55", "Br103": "Hf101 2.51"}, "bader_charges_e": {"O94": -1.49, "H95": 0.66, "O96": -1.45, "H98": 0.65, "Hf101": 2.44, "Br103": -0.6}, "gap_eV": {"r²SCAN+rVV10": 4.93, "HSE06-D3(BJ)": 5.76}, "band_edges_from_the_vacuum_eV": {"r²SCAN+rVV10": {"highest_filled": -7.71, "lowest_empty": -2.78}, "HSE06-D3(BJ)": {"highest_filled": -8.23, "lowest_empty": -2.47}}, "dipole_e_Å": -0.94}, {"state": "the path's start", "is": "a minimum", "energy_eV": 0.11, "lengths_Å": {"H95–Br103": 2.54, "O94–H95": 0.97, "H98–O94": 3.21, "Hf101–Br103": 2.55, "O96–H98": 0.97}, "other_bonds_since_the_reactants": "O94–Hf101 formed, and O96–Hf101 parted"}, {"state": "the saddle", "is": "a saddle", "energy_eV": 0.67, "lengths_Å": {"H95–Br103": 1.56, "O94–H95": 1.42, "H98–O94": 3.21, "Hf101–Br103": 2.97, "O96–H98": 0.97}, "angles_deg": {"O94–H95–Br103": 147, "Hf101–Br103–H95": 56}, "imaginary_wavenumber_per_cm": 316, "stiff_vibrations_per_cm": [1416, 3697], "bonded_neighbours_Å": {"O94": "Si72 1.63, Hf101 2.02", "H95": "Br103 1.56", "O96": "H98 0.97, Si72 1.62", "H98": "O96 0.97", "Hf101": "O97 1.91, O94 2.02, Br104 2.47, Br102 2.49, Br103 2.97", "Br103": "H95 1.56, Hf101 2.97"}, "bader_charges_e": {"O94": -1.47, "H95": 0.39, "O96": -1.47, "H98": 0.64, "Hf101": 2.48, "Br103": -0.42}, "gap_eV": {"r²SCAN+rVV10": 5.12, "HSE06-D3(BJ)": 6.0}, "dipole_e_Å": -0.47, "other_bonds_since_the_reactants": "O94–Hf101 formed, and O96–Hf101 parted"}, {"state": "the path's end", "is": "a minimum", "energy_eV": 0.46, "lengths_Å": {"H95–Br103": 1.43, "O94–H95": 2.96, "H98–O94": 3.2, "Hf101–Br103": 3.24, "O96–H98": 0.97}, "stiff_vibrations_per_cm": [2519, 3705], "bonded_neighbours_Å": {"O94": "Si72 1.61, Hf101 1.92", "H95": "Br103 1.43", "O96": "H98 0.97, Si72 1.62", "H98": "O96 0.97", "Hf101": "O94 1.92, O97 1.92, Br104 2.48, Br102 2.51, Br103 3.24", "Br103": "H95 1.43, Hf101 3.24"}, "bader_charges_e": {"O94": -1.48, "H95": 0.2, "O96": -1.47, "H98": 0.63, "Hf101": 2.49, "Br103": -0.16}, "gap_eV": {"r²SCAN+rVV10": 5.58, "HSE06-D3(BJ)": 6.44}, "dipole_e_Å": -0.44, "other_bonds_since_the_reactants": "O94–Hf101 formed, and O96–Hf101 parted"}, {"state": "the surface after the step", "is": "a minimum", "lengths_Å": {"H98–O94": 3.2, "O96–H98": 0.97}, "stiff_vibrations_per_cm": [3702], "bonded_neighbours_Å": {"O94": "Si72 1.62, Hf101 1.91", "O96": "H98 0.97, Si72 1.63", "H98": "O96 0.97", "Hf101": "O97 1.91, O94 1.91, Br104 2.48, Br102 2.49"}, "bader_charges_e": {"O94": -1.46, "O96": -1.47, "H98": 0.64, "Hf101": 2.48}, "gap_eV": {"r²SCAN+rVV10": 5.76, "HSE06-D3(BJ)": 6.55}, "band_edges_from_the_vacuum_eV": {"r²SCAN+rVV10": {"highest_filled": -7.85, "lowest_empty": -2.09}, "HSE06-D3(BJ)": {"highest_filled": -8.38, "lowest_empty": -1.83}}, "dipole_e_Å": -0.41, "other_bonds_since_the_reactants": "O94–Hf101 formed, and O96–Hf101 parted"}, {"state": "the leaving gas", "is": "a molecule of HBr", "lengths_Å": {"H95–Br103": 1.42}, "stiff_vibrations_per_cm": [2637], "bonded_neighbours_Å": {"H95": "Br103 1.42", "Br103": "H95 1.42"}, "bader_charges_e": {"H95": 0.13, "Br103": -0.13}, "homo_lumo_gap_eV": {"r²SCAN+rVV10": 6.8, "HSE06-D3(BJ)": 7.32}}]}, "structures": {"about": "Positions in Å of the reacting groups and the atoms that hold them, with the vacuum along +z. The slab is periodic in its plane, so two bonded atoms may be printed a cell apart. The minima and saddles are r²SCAN+rVV10's.", "the path's start": "Si72 8.59 5.64 14.48; O94 7.27 5.72 15.48; H95 6.52 6.26 15.18; O96 9.25 4.18 14.63; O97 7.14 2.92 16.09; H98 10.04 4.11 15.20; Hf101 6.49 4.34 17.19; Br102 5.36 3.03 18.96; Br103 4.40 5.58 16.40; Br104 8.36 5.34 18.48", "the saddle": "Si72 8.59 5.64 14.50; O94 7.32 5.75 15.52; H95 6.41 6.83 15.68; O96 9.27 4.17 14.57; O97 7.07 2.96 16.06; H98 10.04 4.09 15.14; Hf101 6.00 4.51 16.44; Br102 3.86 3.81 15.38; Br103 5.03 7.31 16.21; Br104 5.99 4.58 18.90", "the path's end": "Si72 8.60 5.63 14.49; O94 7.36 5.73 15.50; H95 6.02 8.34 15.98; O96 9.31 4.17 14.53; O97 7.08 2.93 16.09; H98 10.07 4.08 15.12; Hf101 6.16 4.58 16.46; Br102 3.89 4.14 15.49; Br103 4.89 7.56 16.39; Br104 6.29 4.84 18.92"}, "run_times": ["search for the lowest product with the learned potential PET-MAD and D3(BJ), 2 runs (104 to 106 atoms): 317 to 1,108 s each on 16 vCPUs (AMD EPYC, Intel Xeon).", "first guesses at the step's saddles with the learned potential PET-MAD and D3(BJ), 2 runs (104 to 106 atoms): 428 to 720 s each on 16 vCPUs (AMD EPYC).", "relaxations with a learned potential, and not DFT, 2 runs (102 to 104 atoms): 29 to 48 s each on one shared H100.", "checks of the proposed structures with the learned potential PET-MAD and D3(BJ), 3 runs (104 to 106 atoms): 61 to 99 s each on 8 vCPUs (AMD EPYC).", "r²SCAN+rVV10 relaxation in our DFT code, with the learned potential PET-MAD choosing the steps, 11 runs (101 to 104 atoms): 30 to 105 s each on 16 vCPUs (AMD EPYC).", "r²SCAN+rVV10 single point in our DFT code, with a search for lower electronic states, 16 runs (101 to 104 atoms): 40 to 600 s each on 16 vCPUs (AMD EPYC, Intel Xeon).", "r²SCAN+rVV10 relaxation of a molecule in our DFT code, with the learned potential PET-MAD choosing the steps, 2 runs (2 to 5 atoms): 18 to 29 s each on 8 vCPUs (AMD EPYC).", "r²SCAN+rVV10 single point of a molecule in our DFT code, with a search for lower electronic states, 2 runs (2 to 5 atoms): 21 to 39 s each on 8 vCPUs (AMD EPYC).", "search for the step's paths with the learned potential PET-MAD and D3(BJ) (104 atoms): 4,630 s on 16 vCPUs (AMD EPYC).", "searches for saddles and their ends with a learned potential, and not DFT, 3 runs (104 atoms): 14 to 152 s each on one shared H100.", "turning groups about their bonds, with no energies: 2 s on 4 vCPUs (Intel Xeon).", "r²SCAN+rVV10 search for saddles and their ends in our DFT code, with the learned potential PET-MAD choosing the steps (104 atoms): 3,073 s on 16 vCPUs (AMD EPYC).", "rev-vdW-DF2 single point in our DFT code, with a search for lower electronic states, 2 runs (102 to 104 atoms): 32 to 36 s each on 16 vCPUs (AMD EPYC).", "RPBE single point in our DFT code, with a search for lower electronic states, 2 runs (102 to 104 atoms): 25 to 29 s each on 16 vCPUs (AMD EPYC).", "HSE06-D3(BJ) single point in our DFT code, with a search for lower electronic states, 2 runs (102 to 104 atoms): 11 s each on one H200.", "ωB97M-V single point in our DFT code, with a search for lower electronic states, 2 runs (102 to 104 atoms): 26 to 28 s each on one H200.", "rev-vdW-DF2 single point of a molecule in our DFT code, with a search for lower electronic states (2 atoms): 12 s on 8 vCPUs (AMD EPYC).", "RPBE single point of a molecule in our DFT code, with a search for lower electronic states (2 atoms): 7 s on 8 vCPUs (AMD EPYC).", "HSE06-D3(BJ) single point of a molecule in our DFT code, with a search for lower electronic states (2 atoms): 14 s on 8 vCPUs (AMD EPYC).", "ωB97M-V single point of a molecule in our DFT code, with a search for lower electronic states (2 atoms): 32 s on 8 vCPUs (AMD EPYC).", "rev-vdW-DF2 single points on 3 structures in our DFT code, with a search for lower electronic states (104 atoms): 106 s on 16 vCPUs (AMD EPYC).", "RPBE single points on 3 structures in our DFT code, with a search for lower electronic states (104 atoms): 75 s on 16 vCPUs (AMD EPYC).", "HSE06-D3(BJ) single points on 3 structures in our DFT code, with a search for lower electronic states (104 atoms): 33 s on one H200.", "ωB97M-V single points on 3 structures in our DFT code, with a search for lower electronic states (104 atoms): 69 s on one H200.", "r²SCAN+rVV10 force constants by finite differences in our DFT code, 4 runs (102 to 104 atoms): 421 to 904 s each on 16 vCPUs (AMD EPYC, Intel Xeon).", "r²SCAN+rVV10 force constants by finite differences in our DFT code (2 atoms): 71 s on 8 vCPUs (Intel Xeon)."]}